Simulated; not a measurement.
{"formula": "NaLaTiO4", "space_group": "P4/nmm", "property": "surface energy and band edges", "of": {"face": "(1 0 0)", "termination": "NaLaTiO4, with NaLaTiO4 at 1.88 Å beneath it as cut"}, "method": {"name": "r²SCAN on a slab, with HSE06 for the band edges that are marked so", "program": "dft", "known_error": "In our tests on ten faces, ionisation energies were on average 0.4 eV off in HSE06 and 0.8 in r²SCAN, and up to 1.1 and 1.7 too low (MgO), and seven faces' affinities 0.3 and 0.4 eV off on average, and up to 0.9 and 1.2; the surface energy is untested."}, "notes": ["The cut breaks 12.2 La–O (2.54 to 2.71 Å), 12.2 Na–O (2.66 to 2.98 Å) and 4.1 Ti–O (1.94 Å) bonds per nm², for the two new faces together.", "The slab is bare and stoichiometric. A learned potential (PET-OMat) chose its cut and starting positions, from which r²SCAN relaxed it, with its middle held. A reconstruction may have been missed.", "The remaining notes are on the crystal's structure and ground state.", "In a wide-gap oxide of Ti, V, Nb, Ta, Mo or W, the gap in r²SCAN is typically 0 to 15% below the measured edge of absorption, by our tests."], "values": {"surface_energy_J_per_m2": 0.97, "ionisation_energy_eV": 5.08, "electron_affinity_eV": 2.05, "ionisation_energy_hse06_eV": 5.75, "electron_affinity_hse06_eV": 1.49, "gap_at_face_eV": 3.02, "tensile_surface_stress_averaged_over_directions_N_per_m": 0.6, "outer_atoms_move_out_from_slab_middle_A": {"Na": -0.34, "La": -0.19, "Ti": -0.07, "O": {"least": -0.44, "greatest": 0.26}}}, "structure": {"origin_choice": 2, "cell": {"a": 3.756, "c": 13.123}, "sites": [["Na", "2c", 0.25, 0.25, 0.0832], ["La", "2c", 0.25, 0.25, 0.3898], ["Ti", "2c", 0.25, 0.25, 0.777], ["O", "2c", 0.25, 0.25, 0.5709], ["O", "2c", 0.25, 0.25, 0.9094], ["O", "4f", 0.75, 0.25, 0.2593]], "relaxed_in": "r²SCAN", "starting_structure": "a calculated one from the Materials Project", "slab": {"atoms": 70, "thickness_A": 18.8, "surface_cell": {"a": 3.76, "b": 13.12, "gamma": 90.0}}}, "ground_state": {"method": "r²SCAN", "program": "dft", "energy_above_hull_meV_per_atom": 2, "magnetic_order": "none"}, "run_times": {"this_property": ["The learned potential PET-OMat, first guess at the structure, which DFT may not use (14 atoms): 14 s on 4 vCPUs (AMD EPYC).", "The learned potential PET-OMat, screening and relaxations of candidate slabs, 3 runs (at most 128 atoms): from 91 s (1 face) to 5.8 min (12 faces) on 16 vCPUs (AMD EPYC), summing to 11 min.", "r²SCAN relaxation in a fixed cell (14 atoms, 25 k-points, cell with vacuum, 5 steps): 14 s on 4 vCPUs (Intel Xeon 6975P-C).", "r²SCAN relaxation in a fixed cell, 5 runs (cell with vacuum): from 9 s (28 atoms, 25 k-points, 2 steps) to 81 s (84 atoms, 10 k-points, 14 steps) on 16 vCPUs (AMD EPYC), summing to 3.1 min.", "r²SCAN single point, 8 runs: from 7 s (14 atoms, 16 k-points, cell with vacuum) to 36 s (56 atoms, 4 k-points, cell with vacuum) on 4 vCPUs, summing to 1.9 min.", "r²SCAN single point, 4 runs (12 k-points, cell with vacuum): from 11 s (42 atoms) to 51 s (84 atoms) on 16 vCPUs (AMD EPYC), summing to 1.8 min.", "r²SCAN single point with band energies, 3 runs (cell with vacuum): from 12 s (28 atoms, 36 k-points, bands at 23 k-points) to 88 s (84 atoms, 12 k-points, bands at 21 k-points) on 16 vCPUs (AMD EPYC), summing to 2.4 min.", "r²SCAN single point with band energies (14 atoms, 36 k-points, bands at 1 k-point): 7 s on 4 vCPUs (AMD EPYC).", "HSE06 single point with band energies (14 atoms, 36 k-points, bands at 2 k-points): 15 s on 16 vCPUs (AMD EPYC).", "HSE06 single point, 3 runs (cell with vacuum): from 11 s (14 atoms, 16 k-points) to 74 s (56 atoms, 4 k-points) on 16 vCPUs (AMD EPYC), summing to 2.0 min.", "Together these used 5.6 vCPU-hours.", "These runs were for 3 cuts of its faces together."]}}